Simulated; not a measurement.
{"formula": "Fe2Ga2S5", "space_group": "P6_3/mmc", "property": "magnetic moments under pressure", "method": {"name": "r²SCAN+rVV10, from cells of slightly less and more volume with the shape and atoms relaxed, at 0 K", "program": "dft", "known_error": "In our tests of r²SCAN on three strongly magnetic metals, the net moment's fall with pressure was within 12% of the measured one in two of them, but three times too small in YFe₂, and in 29 crystals whose d ln m/d ln V was 1 or more, another meta-GGA found no magnetic order in half, and typically differed by a factor of two in the rest."}, "notes": ["Its molecules, chains or layers are only weakly bound to one another, so the modulus, and any slope per GPa, is rough.", "The remaining notes are on the crystal's structure and ground state.", "Without a U, r²SCAN+rVV10 can turn an insulating sulfide or selenide with moments into a metal, as r²SCAN did GaV₄S₈ in our tests, though most such metals had no gap in HSE06 either.", "r²SCAN+rVV10 can give a metal moments that are too large, or that the real one lacks, and can choose the wrong order."], "caution": "Some of these results are doubtful; see the notes after them.", "structure": {"cell": {"a": 3.638, "c": 29.57}, "sites": [["Fe", "4e", 0, 0, 0.2063], ["Ga", "4f", "1/3", "2/3", 0.5881], ["S", "2c", "1/3", "2/3", 0.25], ["S", "4f", "1/3", "2/3", 0.0537], ["S", "4f", "1/3", "2/3", 0.6624]], "relaxed_in": "r²SCAN+rVV10", "starting_structure": "a calculated one from the Materials Project"}, "values": {"log_moment_slope_with_log_volume": 0.17, "hydrostatic_bulk_modulus_GPa": 45.1}, "ground_state": {"method": "r²SCAN+rVV10", "program": "dft", "energy_above_hull_meV_per_atom": 41, "magnetic_order": "antiferromagnetic", "kind_of_order_is_decided_in_this_method": false}, "notes_on_the_results": {"notes": ["With 2% less and more volume (steps of 0.02 in ln V), and the shape and atoms relaxed, in the same magnetic order, the pressure changes by +1.04 and −0.76 GPa, which is a bulk modulus of 45.1 GPa. Each 1% of volume changes a by 0.20% and c by 0.60%.", "The integral of the spin density's size, which is 0.81 μB per atom, changes by −0.38% when squeezed and by +0.31% when stretched, so d ln m/d ln V is 0.17.", "Its elastic constants didn't settle whether the structure is mechanically stable, and these results are for it with its symmetry kept.", "The remaining notes are on the crystal's structure and ground state.", "The magnetic order is undecided, since the states that were compared may fill their orbitals differently.", "In its magnetic order, a distortion strains the crystal by up to 0.9% and shifts atoms by up to 0.10 Å, which is averaged out in the structure that is given."]}, "run_times": {"this_property": ["r²SCAN+rVV10 relaxation in a fixed cell, 8 runs (36 atoms, 132 k-points, spin-polarised): from 64 s (1 step) to 3.2 min (4 steps) on 16 vCPUs, summing to 17 min."]}}